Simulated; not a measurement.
{"material": "amorphous Pr₀.₈Be₀.₂O₀.₈₅N₀.₃₇ on GaN", "family": "amorphous insulators on GaN and silicon carbide", "design": {"channel": "GaN", "host": "Pr", "guest": "Be", "share": 0.2, "nitrogen": 0.3}, "what": "one periodic stack of amorphous Pr₀.₈Be₀.₂O₀.₈₅N₀.₃₇ and GaN(0001), with two interfaces", "formula": "Be10Ga120Pr40H18N140O49", "method": "Quenched from the melt with the learned potential PET-MAD, and partly relaxed in r²SCAN (our DFT code) with the channel's inner planes held. The barriers use this stack's line-up, HSE06 edges for the channel, and dielectric-dependent PBE0 edges for the vibrating glass. The channel is two mirrored halves, whose backs are capped with hydrogen and face each other across a gap.", "check_against_measurements": {"summary": "Barriers for holes were compared with 18 photoemission values from three groups, mostly of simple oxides on GaN. A change of insulator within one group's values was 0.63 eV off, against 1.03 eV for predicting no change, but among the metal oxides alone it was hardly better than predicting no change. Barriers for electrons failed the same check (1.6 eV off, no better than no change), and oxynitrides, the interface's own dipole and the other properties are unchecked.", "properties": {"barrier for holes": {"bar": "missed, with an error in a change of 0.63 eV, where 0.5 was allowed and predicting no change gives 1.03", "least_change_taken_as_resolved": "0.65 eV"}}, "failed": {"barrier for electrons": "an error in a change of 1.63 eV, against a bar of 0.50 and 1.60 for predicting no change"}}, "known_limit": "Against 12 measured cases on GaN and SiC, ten of this method's conduction edges were within about 0.8 eV, as often high as low. MgO's was about 3 eV too low, and that of an oxide of Al and Ti 1.5 eV too high. So a change in the barrier for electrons between insulators was no better than predicting none. Where our DFT code holds a lanthanide's 4f shell in the core, it uses pslibrary's PAW files with an added f projector. That projector was set by agreement with VASP, so a repeat in VASP isn't wholly independent.", "caveats": ["The learned potential treated Pr as La. DFT has Pr with its 4f shell in the core, so the edges leave out any 4f levels.", "By our own rule, a cell is partly crystallised if its cations' strongest Bragg peak is over half a perfect crystal's. Glassy ones have 0.15 to 0.4 of it, and some lie between.", "The hybrid's gaps of these glasses can miss those of real films by about 2 eV either way. Silica's is 9.9 eV against a measured 8.9 (Afanas'ev and Stesmans, 2000), and MgO's barriers on GaN are 2.3 eV for holes and 0.1 for electrons, against a measured 1.2 and 2.8 (Supardan and colleagues, 2019)."], "quench_ps": 13.8, "partly_crystallised": false, "strongest_bragg_peak_of_the_cations": 0.176, "barriers_ev": {"electrons": 0.359, "holes": -0.297}, "r2scan_gap_at_one_k_point_ev": 1.419, "largest_force_left_ev_angstrom": 0.443, "structure_from_learned_potential": {"lattice_angstrom": [[9.567, 5.524, 0.0], [-9.567, 5.524, 0.0], [0.0, 0.0, 50.141]], "sites_fractional": [["Ga", 0.0068, 0.5057, 0.5616], ["Ga", 0.1705, 0.8348, 0.553], ["Ga", 0.9969, 0.998, 0.5606], ["Ga", 0.1579, 0.3272, 0.56], ["Ga", 0.3526, 0.6676, 0.558], ["Ga", 0.3312, 0.1632, 0.5641], ["Ga", 0.4959, 0.5124, 0.5587], ["Ga", 0.6509, 0.8081, 0.5554], ["Ga", 0.5007, 0.9974, 0.5591], ["Ga", 0.6705, 0.3379, 0.5624], ["Ga", 0.8331, 0.6753, 0.5627], ["Ga", 0.8247, 0.1592, 0.5596], ["N", 0.1776, 0.669, 0.5479], ["N", 0.3366, 0.003, 0.5467], ["N", 0.1653, 0.1638, 0.548], ["N", 0.3214, 0.4896, 0.545], ["N", 0.5018, 0.8376, 0.5438], ["N", 0.4986, 0.3375, 0.5504], ["N", 0.6696, 0.657, 0.5435], ["N", 0.8244, 0.989, 0.5477], ["N", 0.6632, 0.1695, 0.5473], ["N", 0.8382, 0.5067, 0.5495], ["N", 0.0023, 0.8337, 0.5469], ["N", 0.9926, 0.3302, 0.5476], ["Ga", 0.1677, 0.6649, 0.5074], ["Ga", 0.3356, 0.0027, 0.5073], ["Ga", 0.1674, 0.1667, 0.5087], ["Ga", 0.3317, 0.4978, 0.5068], ["Ga", 0.4999, 0.8345, 0.506], ["Ga", 0.5001, 0.3339, 0.5095], ["Ga", 0.6674, 0.6649, 0.5061], ["Ga", 0.8326, 0.9991, 0.508], ["Ga", 0.6666, 0.1679, 0.5081], ["Ga", 0.8335, 0.5011, 0.5094], ["Ga", 0.9978, 0.8329, 0.5074], ["Ga", 0.9993, 0.3331, 0.5084], ["N", 0.0, 0.5, 0.495], ["N", 0.1667, 0.8333, 0.495], ["N", 0.0, 0.0, 0.495], ["N", 0.1667, 0.3333, 0.495], ["N", 0.3333, 0.6667, 0.495], ["N", 0.3333, 0.1667, 0.495], ["N", 0.5, 0.5, 0.495], ["N", 0.6667, 0.8333, 0.495], ["N", 0.5, 0.0, 0.495], ["N", 0.6667, 0.3333, 0.495], ["N", 0.8333, 0.6667, 0.495], ["N", 0.8333, 0.1667, 0.495], ["Ga", 0.0, 0.5, 0.456], ["Ga", 0.1667, 0.8333, 0.456], ["Ga", 0.0, 0.0, 0.456], ["Ga", 0.1667, 0.3333, 0.456], ["Ga", 0.3333, 0.6667, 0.456], ["Ga", 0.3333, 0.1667, 0.456], ["Ga", 0.5, 0.5, 0.456], ["Ga", 0.6667, 0.8333, 0.456], ["Ga", 0.5, 0.0, 0.456], ["Ga", 0.6667, 0.3333, 0.456], ["Ga", 0.8333, 0.6667, 0.456], ["Ga", 0.8333, 0.1667, 0.456], ["N", 0.1667, 0.6667, 0.4432], ["N", 0.3333, 1.0, 0.4432], ["N", 0.1667, 0.1667, 0.4432], ["N", 0.3333, 0.5, 0.4432], ["N", 0.5, 0.8333, 0.4432], ["N", 0.5, 0.3333, 0.4432], ["N", 0.6667, 0.6667, 0.4432], ["N", 0.8333, 1.0, 0.4432], ["N", 0.6667, 0.1667, 0.4432], ["N", 0.8333, 0.5, 0.4432], ["N", 0.0, 0.8333, 0.4432], ["N", 1.0, 0.3333, 0.4432], ["Ga", 0.1667, 0.6667, 0.4042], ["Ga", 0.3333, 1.0, 0.4042], ["Ga", 0.1667, 0.1667, 0.4042], ["Ga", 0.3333, 0.5, 0.4042], ["Ga", 0.5, 0.8333, 0.4042], ["Ga", 0.5, 0.3333, 0.4042], ["Ga", 0.6667, 0.6667, 0.4042], ["Ga", 0.8333, 1.0, 0.4042], ["Ga", 0.6667, 0.1667, 0.4042], ["Ga", 0.8333, 0.5, 0.4042], ["Ga", 0.0, 0.8333, 0.4042], ["Ga", 1.0, 0.3333, 0.4042], ["N", 0.0, 0.5, 0.3914], ["N", 0.1667, 0.8333, 0.3914], ["N", 0.0, 0.0, 0.3914], ["N", 0.1667, 0.3333, 0.3914], ["N", 0.3333, 0.6667, 0.3914], ["N", 0.3333, 0.1667, 0.3914], ["N", 0.5, 0.5, 0.3914], ["N", 0.6667, 0.8333, 0.3914], ["N", 0.5, 0.0, 0.3914], ["N", 0.6667, 0.3333, 0.3914], ["N", 0.8333, 0.6667, 0.3914], ["N", 0.8333, 0.1667, 0.3914], ["Ga", 0.0, 0.5, 0.3524], ["Ga", 0.1667, 0.8333, 0.3524], ["Ga", 0.0, 0.0, 0.3524], ["Ga", 0.1667, 0.3333, 0.3524], ["Ga", 0.3333, 0.6667, 0.3524], ["Ga", 0.3333, 0.1667, 0.3524], ["Ga", 0.5, 0.5, 0.3524], ["Ga", 0.6667, 0.8333, 0.3524], ["Ga", 0.5, 0.0, 0.3524], ["Ga", 0.6667, 0.3333, 0.3524], ["Ga", 0.8333, 0.6667, 0.3524], ["Ga", 0.8333, 0.1667, 0.3524], ["N", 0.1667, 0.6667, 0.3396], ["N", 0.3333, 1.0, 0.3396], ["N", 0.1667, 0.1667, 0.3396], ["N", 0.3333, 0.5, 0.3396], ["N", 0.5, 0.8333, 0.3396], ["N", 0.5, 0.3333, 0.3396], ["N", 0.6667, 0.6667, 0.3396], ["N", 0.8333, 1.0, 0.3396], ["N", 0.6667, 0.1667, 0.3396], ["N", 0.8333, 0.5, 0.3396], ["N", 0.0, 0.8333, 0.3396], ["N", 1.0, 0.3333, 0.3396], ["H", 0.3333, 1.0, 0.3193], ["H", 0.1667, 0.1667, 0.3193], ["H", 0.3333, 0.5, 0.3193], ["H", 0.5, 0.8333, 0.3193], ["H", 0.6667, 0.6667, 0.3193], ["H", 0.6667, 0.1667, 0.3193], ["H", 0.8333, 0.5, 0.3193], ["H", 0.0, 0.8333, 0.3193], ["H", 1.0, 0.3333, 0.3193], ["Ga", 0.9969, 0.496, 0.0001], ["Ga", 0.1638, 0.8385, 0.9988], ["Ga", 0.9977, 0.9978, 0.0084], ["Ga", 0.1677, 0.3344, 0.9965], ["Ga", 0.3392, 0.6712, 0.998], ["Ga", 0.3348, 0.1724, 0.0083], ["Ga", 0.499, 0.5069, 0.9981], ["Ga", 0.6696, 0.8353, 0.0003], ["Ga", 0.4978, 0.0069, 0.0007], ["Ga", 0.6605, 0.335, 0.9979], ["Ga", 0.8313, 0.6633, 0.9963], ["Ga", 0.8268, 0.1699, 0.9992], ["N", 0.1684, 0.6712, 0.0107], ["N", 0.3288, 0.0012, 0.0138], ["N", 0.1643, 0.1673, 0.0138], ["N", 0.3304, 0.5015, 0.0118], ["N", 0.5032, 0.8396, 0.0119], ["N", 0.4983, 0.3408, 0.0137], ["N", 0.6684, 0.6694, 0.013], ["N", 0.8332, 0.0049, 0.0127], ["N", 0.6639, 0.1714, 0.013], ["N", 0.8315, 0.5003, 0.0123], ["N", 0.9951, 0.8292, 0.0128], ["N", 0.0002, 0.3296, 0.0121], ["Ga", 0.1672, 0.6665, 0.0507], ["Ga", 0.3327, 0.998, 0.0529], ["Ga", 0.1666, 0.1692, 0.0536], ["Ga", 0.3335, 0.5004, 0.0508], ["Ga", 0.4999, 0.8332, 0.0514], ["Ga", 0.5033, 0.3375, 0.0526], ["Ga", 0.6675, 0.6666, 0.0513], ["Ga", 0.8305, 0.0007, 0.0527], ["Ga", 0.6667, 0.1683, 0.0516], ["Ga", 0.8331, 0.5003, 0.051], ["Ga", 0.9987, 0.8291, 0.0524], ["Ga", 0.0004, 0.3329, 0.0511], ["N", 0.0, 0.5, 0.0646], ["N", 0.1667, 0.8333, 0.0646], ["N", 0.0, 0.0, 0.0646], ["N", 0.1667, 0.3333, 0.0646], ["N", 0.3333, 0.6667, 0.0646], ["N", 0.3333, 0.1667, 0.0646], ["N", 0.5, 0.5, 0.0646], ["N", 0.6667, 0.8333, 0.0646], ["N", 0.5, 0.0, 0.0646], ["N", 0.6667, 0.3333, 0.0646], ["N", 0.8333, 0.6667, 0.0646], ["N", 0.8333, 0.1667, 0.0646], ["Ga", 0.0, 0.5, 0.1036], ["Ga", 0.1667, 0.8333, 0.1036], ["Ga", 0.0, 0.0, 0.1036], ["Ga", 0.1667, 0.3333, 0.1036], ["Ga", 0.3333, 0.6667, 0.1036], ["Ga", 0.3333, 0.1667, 0.1036], ["Ga", 0.5, 0.5, 0.1036], ["Ga", 0.6667, 0.8333, 0.1036], ["Ga", 0.5, 0.0, 0.1036], ["Ga", 0.6667, 0.3333, 0.1036], ["Ga", 0.8333, 0.6667, 0.1036], ["Ga", 0.8333, 0.1667, 0.1036], ["N", 0.1667, 0.6667, 0.1164], ["N", 0.3333, 1.0, 0.1164], ["N", 0.1667, 0.1667, 0.1164], ["N", 0.3333, 0.5, 0.1164], ["N", 0.5, 0.8333, 0.1164], ["N", 0.5, 0.3333, 0.1164], ["N", 0.6667, 0.6667, 0.1164], ["N", 0.8333, 1.0, 0.1164], ["N", 0.6667, 0.1667, 0.1164], ["N", 0.8333, 0.5, 0.1164], ["N", 0.0, 0.8333, 0.1164], ["N", 1.0, 0.3333, 0.1164], ["Ga", 0.1667, 0.6667, 0.1554], ["Ga", 0.3333, 1.0, 0.1554], ["Ga", 0.1667, 0.1667, 0.1554], ["Ga", 0.3333, 0.5, 0.1554], ["Ga", 0.5, 0.8333, 0.1554], ["Ga", 0.5, 0.3333, 0.1554], ["Ga", 0.6667, 0.6667, 0.1554], ["Ga", 0.8333, 1.0, 0.1554], ["Ga", 0.6667, 0.1667, 0.1554], ["Ga", 0.8333, 0.5, 0.1554], ["Ga", 0.0, 0.8333, 0.1554], ["Ga", 1.0, 0.3333, 0.1554], ["N", 0.0, 0.5, 0.1682], ["N", 0.1667, 0.8333, 0.1682], ["N", 0.0, 0.0, 0.1682], ["N", 0.1667, 0.3333, 0.1682], ["N", 0.3333, 0.6667, 0.1682], ["N", 0.3333, 0.1667, 0.1682], ["N", 0.5, 0.5, 0.1682], ["N", 0.6667, 0.8333, 0.1682], ["N", 0.5, 0.0, 0.1682], ["N", 0.6667, 0.3333, 0.1682], ["N", 0.8333, 0.6667, 0.1682], ["N", 0.8333, 0.1667, 0.1682], ["Ga", 0.0, 0.5, 0.2072], ["Ga", 0.1667, 0.8333, 0.2072], ["Ga", 0.0, 0.0, 0.2072], ["Ga", 0.1667, 0.3333, 0.2072], ["Ga", 0.3333, 0.6667, 0.2072], ["Ga", 0.3333, 0.1667, 0.2072], ["Ga", 0.5, 0.5, 0.2072], ["Ga", 0.6667, 0.8333, 0.2072], ["Ga", 0.5, 0.0, 0.2072], ["Ga", 0.6667, 0.3333, 0.2072], ["Ga", 0.8333, 0.6667, 0.2072], ["Ga", 0.8333, 0.1667, 0.2072], ["N", 0.1667, 0.6667, 0.22], ["N", 0.3333, 1.0, 0.22], ["N", 0.1667, 0.1667, 0.22], ["N", 0.3333, 0.5, 0.22], ["N", 0.5, 0.8333, 0.22], ["N", 0.5, 0.3333, 0.22], ["N", 0.6667, 0.6667, 0.22], ["N", 0.8333, 1.0, 0.22], ["N", 0.6667, 0.1667, 0.22], ["N", 0.8333, 0.5, 0.22], ["N", 0.0, 0.8333, 0.22], ["N", 1.0, 0.3333, 0.22], ["H", 0.3333, 1.0, 0.2403], ["H", 0.1667, 0.1667, 0.2403], ["H", 0.3333, 0.5, 0.2403], ["H", 0.5, 0.8333, 0.2403], ["H", 0.6667, 0.6667, 0.2403], ["H", 0.6667, 0.1667, 0.2403], ["H", 0.8333, 0.5, 0.2403], ["H", 0.0, 0.8333, 0.2403], ["H", 1.0, 0.3333, 0.2403], ["O", 0.8074, 0.0075, 0.6487], ["Pr", 0.187, 0.9246, 0.6697], ["O", 0.9977, 1.0, 0.5971], ["Pr", 0.9184, 0.3061, 0.7492], ["N", 0.1339, 0.5193, 0.7468], ["N", 0.6838, 0.5879, 0.6662], ["Pr", 0.6522, 0.5235, 0.6201], ["Pr", 0.1623, 0.67, 0.9415], ["N", 0.5615, 0.3635, 0.7132], ["Pr", 0.1718, 0.1707, 0.6251], ["Pr", 0.4297, 0.9097, 0.7825], ["N", 0.6304, 0.3405, 0.9612], ["Pr", 0.0389, 0.4723, 0.8786], ["Pr", 0.5033, 0.2235, 0.8763], ["N", 0.5322, 0.5391, 0.961], ["O", 0.344, 0.5589, 0.6987], ["O", 0.8612, 0.5093, 0.7364], ["Pr", 0.7979, 0.3377, 0.937], ["Pr", 0.3589, 0.7995, 0.8752], ["Pr", 0.1279, 0.5718, 0.803], ["N", 0.8115, 0.7256, 0.5979], ["O", 0.7785, 0.375, 0.8578], ["Pr", 0.8153, 0.8289, 0.6739], ["Be", 0.3646, 0.1163, 0.7708], ["O", 0.9597, 0.5579, 0.9111], ["Pr", 0.7698, 0.6053, 0.8523], ["O", 0.5302, 0.6414, 0.8552], ["N", 0.1852, 0.1361, 0.6837], ["O", 0.0422, 0.5241, 0.5978], ["Pr", 0.35, 0.4567, 0.9317], ["O", 0.6989, 0.136, 0.7262], ["Pr", 0.8856, 0.0281, 0.8076], ["O", 0.4485, 0.8271, 0.7404], ["Be", 0.8692, 0.7198, 0.795], ["O", 0.5055, 0.3932, 0.8428], ["O", 0.927, 0.0999, 0.7622], ["O", 0.5327, 0.2063, 0.7704], ["O", 0.1879, 0.7892, 0.7872], ["N", 0.9996, 0.2271, 0.7062], ["O", 0.4779, 0.7597, 0.6428], ["O", 0.4387, 0.4594, 0.7793], ["O", 0.8606, 0.3634, 0.666], ["O", 0.8099, 0.7809, 0.8176], ["O", 0.9952, 0.4752, 0.9639], ["Pr", 0.4299, 0.8003, 0.6843], ["Pr", 0.5533, 0.9123, 0.9393], ["Be", 0.6129, 0.7303, 0.8807], ["O", 0.1184, 0.3296, 0.657], ["Pr", 0.7304, 0.297, 0.8149], ["O", 0.5951, 0.8561, 0.8899], ["Pr", 0.1401, 0.9061, 0.8343], ["O", 0.9313, 0.3444, 0.7961], ["Be", 0.1619, 0.9286, 0.7766], ["N", 0.8044, 0.6534, 0.9583], ["O", 0.0688, 0.0049, 0.918], ["O", 0.8044, 0.1378, 0.5963], ["O", 0.6963, 0.8402, 0.9627], ["N", 0.2734, 0.0667, 0.7972], ["O", 0.2452, 0.5913, 0.9032], ["O", 0.1496, 0.3325, 0.5973], ["Pr", 0.0883, 0.0791, 0.7312], ["Pr", 0.6686, 0.9005, 0.6124], ["O", 0.1563, 0.863, 0.9624], ["O", 0.3624, 0.673, 0.7925], ["Pr", 0.7842, 0.1352, 0.6826], ["O", 0.3614, 0.6876, 0.9608], ["N", 0.2685, 0.0066, 0.7461], ["O", 0.979, 0.7586, 0.8675], ["O", 0.6618, 0.8862, 0.6964], ["Be", 0.6774, 0.6914, 0.9586], ["Pr", 0.4241, 0.4109, 0.6799], ["Pr", 0.3597, 0.5777, 0.7473], ["O", 0.6274, 0.1469, 0.9052], ["Pr", 0.3256, 0.5483, 0.6195], ["O", 0.0042, 0.8785, 0.6414], ["N", 0.4105, 0.4098, 0.6338], ["O", 0.2727, 0.3954, 0.8521], ["Pr", 0.7549, 0.0967, 0.8765], ["N", 0.1818, 0.2982, 0.9603], ["O", 0.4396, 0.023, 0.6718], ["Be", 0.8639, 0.791, 0.751], ["O", 0.7979, 0.1464, 0.9622], ["O", 0.7127, 0.6881, 0.893], ["Pr", 0.319, 0.0686, 0.9381], ["O", 0.5048, 0.9648, 0.5954], ["O", 0.6381, 0.8982, 0.7881], ["Pr", 0.1451, 0.1826, 0.8797], ["N", 0.9704, 0.2332, 0.8986], ["Pr", 0.7853, 0.4916, 0.692], ["Pr", 0.9367, 0.331, 0.6203], ["Pr", 0.0931, 0.7165, 0.7392], ["O", 0.8066, 0.5548, 0.8014], ["O", 0.9003, 0.8546, 0.7213], ["Pr", 0.5051, 0.131, 0.6218], ["O", 0.7021, 0.7033, 0.7584], ["Pr", 0.1043, 0.477, 0.691], ["N", 0.5001, 0.664, 0.5847], ["O", 0.7423, 0.1065, 0.8311], ["Pr", 0.2982, 0.2759, 0.8133], ["O", 0.1685, 0.6533, 0.8461], ["N", 0.3626, 0.2558, 0.9047], ["Pr", 0.5684, 0.6756, 0.8049], ["N", 0.9829, 0.8343, 0.7731], ["O", 0.6809, 0.3369, 0.6004], ["N", 0.1502, 0.7193, 0.6924], ["O", 0.471, 0.0155, 0.9647], ["N", 0.3309, 0.1282, 0.601], ["N", 0.0837, 0.0904, 0.8357], ["Be", 0.6536, 0.4946, 0.9576], ["Pr", 0.9801, 0.1294, 0.9416], ["Pr", 0.7028, 0.9219, 0.7418], ["O", 0.3353, 0.8867, 0.9157], ["Be", 0.4319, 0.4768, 0.8546], ["O", 0.3576, 0.001, 0.8571], ["Pr", 0.6414, 0.4566, 0.7578], ["Be", 0.0979, 0.2206, 0.6814], ["Pr", 0.9227, 0.76, 0.9155], ["Pr", 0.4798, 0.1255, 0.7194], ["Be", 0.9431, 0.8581, 0.612]]}, "structure_after_r2scan": {"lattice_angstrom": [[9.567, 5.524, 0.0], [-9.567, 5.524, 0.0], [0.0, 0.0, 50.141]], "sites_fractional": [["Ga", 0.9993, 0.504, 0.5619], ["Ga", 0.171, 0.8353, 0.5541], ["Ga", 0.9947, 0.9978, 0.5598], ["Ga", 0.1615, 0.3287, 0.5608], ["Ga", 0.3509, 0.6662, 0.5593], ["Ga", 0.3289, 0.1604, 0.5641], ["Ga", 0.4974, 0.5123, 0.5588], ["Ga", 0.6465, 0.8065, 0.5557], ["Ga", 0.5027, 0.9972, 0.5607], ["Ga", 0.6679, 0.3354, 0.5611], ["Ga", 0.8289, 0.6741, 0.5616], ["Ga", 0.8249, 0.1604, 0.5601], ["N", 0.1742, 0.6667, 0.5488], ["N", 0.3381, 0.0018, 0.5469], ["N", 0.1641, 0.1635, 0.548], ["N", 0.3222, 0.4898, 0.5453], ["N", 0.4981, 0.837, 0.5441], ["N", 0.4962, 0.3355, 0.5499], ["N", 0.6675, 0.6578, 0.543], ["N", 0.8216, 0.9885, 0.5477], ["N", 0.6637, 0.168, 0.547], ["N", 0.8342, 0.5058, 0.5484], ["N", 0.0022, 0.8336, 0.547], ["N", 0.9947, 0.3314, 0.5484], ["Ga", 0.1678, 0.6649, 0.5082], ["Ga", 0.3362, 0.0024, 0.5078], ["Ga", 0.1676, 0.1672, 0.5088], ["Ga", 0.3316, 0.498, 0.5072], ["Ga", 0.4994, 0.8346, 0.5065], ["Ga", 0.4994, 0.3338, 0.5095], ["Ga", 0.6671, 0.6651, 0.5058], ["Ga", 0.8316, 0.9989, 0.5082], ["Ga", 0.6662, 0.167, 0.5083], ["Ga", 0.833, 0.501, 0.509], ["Ga", 0.9984, 0.833, 0.5076], ["Ga", 0.9998, 0.3331, 0.5089], ["N", 0.0, 0.5, 0.495], ["N", 0.1667, 0.8333, 0.495], ["N", 0.0, 0.0, 0.495], ["N", 0.1667, 0.3333, 0.495], ["N", 0.3333, 0.6667, 0.495], ["N", 0.3333, 0.1667, 0.495], ["N", 0.5, 0.5, 0.495], ["N", 0.6667, 0.8333, 0.495], ["N", 0.5, 0.0, 0.495], ["N", 0.6667, 0.3333, 0.495], ["N", 0.8333, 0.6667, 0.495], ["N", 0.8333, 0.1667, 0.495], ["Ga", 0.0, 0.5, 0.456], ["Ga", 0.1667, 0.8333, 0.456], ["Ga", 0.0, 0.0, 0.456], ["Ga", 0.1667, 0.3333, 0.456], ["Ga", 0.3333, 0.6667, 0.456], ["Ga", 0.3333, 0.1667, 0.456], ["Ga", 0.5, 0.5, 0.456], ["Ga", 0.6667, 0.8333, 0.456], ["Ga", 0.5, 0.0, 0.456], ["Ga", 0.6667, 0.3333, 0.456], ["Ga", 0.8333, 0.6667, 0.456], ["Ga", 0.8333, 0.1667, 0.456], ["N", 0.1667, 0.6667, 0.4432], ["N", 0.3333, 1.0, 0.4432], ["N", 0.1667, 0.1667, 0.4432], ["N", 0.3333, 0.5, 0.4432], ["N", 0.5, 0.8333, 0.4432], ["N", 0.5, 0.3333, 0.4432], ["N", 0.6667, 0.6667, 0.4432], ["N", 0.8333, 1.0, 0.4432], ["N", 0.6667, 0.1667, 0.4432], ["N", 0.8333, 0.5, 0.4432], ["N", 0.0, 0.8333, 0.4432], ["N", 1.0, 0.3333, 0.4432], ["Ga", 0.1667, 0.6667, 0.4042], ["Ga", 0.3333, 1.0, 0.4042], ["Ga", 0.1667, 0.1667, 0.4042], ["Ga", 0.3333, 0.5, 0.4042], ["Ga", 0.5, 0.8333, 0.4042], ["Ga", 0.5, 0.3333, 0.4042], ["Ga", 0.6667, 0.6667, 0.4042], ["Ga", 0.8333, 1.0, 0.4042], ["Ga", 0.6667, 0.1667, 0.4042], ["Ga", 0.8333, 0.5, 0.4042], ["Ga", 0.0, 0.8333, 0.4042], ["Ga", 1.0, 0.3333, 0.4042], ["N", 0.0, 0.5, 0.3914], ["N", 0.1667, 0.8333, 0.3914], ["N", 0.0, 0.0, 0.3914], ["N", 0.1667, 0.3333, 0.3914], ["N", 0.3333, 0.6667, 0.3914], ["N", 0.3333, 0.1667, 0.3914], ["N", 0.5, 0.5, 0.3914], ["N", 0.6667, 0.8333, 0.3914], ["N", 0.5, 0.0, 0.3914], ["N", 0.6667, 0.3333, 0.3914], ["N", 0.8333, 0.6667, 0.3914], ["N", 0.8333, 0.1667, 0.3914], ["Ga", 0.0, 0.5, 0.3524], ["Ga", 0.1667, 0.8333, 0.3524], ["Ga", 0.0, 0.0, 0.3524], ["Ga", 0.1667, 0.3333, 0.3524], ["Ga", 0.3333, 0.6667, 0.3524], ["Ga", 0.3333, 0.1667, 0.3524], ["Ga", 0.5, 0.5, 0.3524], ["Ga", 0.6667, 0.8333, 0.3524], ["Ga", 0.5, 0.0, 0.3524], ["Ga", 0.6667, 0.3333, 0.3524], ["Ga", 0.8333, 0.6667, 0.3524], ["Ga", 0.8333, 0.1667, 0.3524], ["N", 0.1667, 0.6667, 0.3396], ["N", 0.3333, 1.0, 0.3396], ["N", 0.1667, 0.1667, 0.3396], ["N", 0.3333, 0.5, 0.3396], ["N", 0.5, 0.8333, 0.3396], ["N", 0.5, 0.3333, 0.3396], ["N", 0.6667, 0.6667, 0.3396], ["N", 0.8333, 1.0, 0.3396], ["N", 0.6667, 0.1667, 0.3396], ["N", 0.8333, 0.5, 0.3396], ["N", 0.0, 0.8333, 0.3396], ["N", 1.0, 0.3333, 0.3396], ["H", 0.3333, 1.0, 0.3193], ["H", 0.1667, 0.1667, 0.3193], ["H", 0.3333, 0.5, 0.3193], ["H", 0.5, 0.8333, 0.3193], ["H", 0.6667, 0.6667, 0.3193], ["H", 0.6667, 0.1667, 0.3193], ["H", 0.8333, 0.5, 0.3193], ["H", 0.0, 0.8333, 0.3193], ["H", 1.0, 0.3333, 0.3193], ["Ga", 0.9979, 0.4956, 0.0002], ["Ga", 0.1635, 0.8367, 0.9987], ["Ga", 0.9985, 0.9987, 0.0074], ["Ga", 0.1657, 0.332, 0.9962], ["Ga", 0.3395, 0.6712, 0.9979], ["Ga", 0.3346, 0.1724, 0.0071], ["Ga", 0.4976, 0.5052, 0.9981], ["Ga", 0.6676, 0.8354, 0.0001], ["Ga", 0.4959, 0.0076, 0.0005], ["Ga", 0.6618, 0.3354, 0.9978], ["Ga", 0.831, 0.6645, 0.9963], ["Ga", 0.8275, 0.1679, 0.9983], ["N", 0.169, 0.6705, 0.0111], ["N", 0.3273, 0.001, 0.0139], ["N", 0.1646, 0.1674, 0.014], ["N", 0.3293, 0.5006, 0.0117], ["N", 0.5022, 0.8403, 0.0121], ["N", 0.4984, 0.3399, 0.0136], ["N", 0.6672, 0.6697, 0.013], ["N", 0.8329, 0.0037, 0.0125], ["N", 0.6652, 0.1707, 0.0127], ["N", 0.8334, 0.5018, 0.0123], ["N", 0.9955, 0.83, 0.0127], ["N", 0.9989, 0.3275, 0.0122], ["Ga", 0.1674, 0.6665, 0.0506], ["Ga", 0.3325, 0.9984, 0.0527], ["Ga", 0.1668, 0.169, 0.0533], ["Ga", 0.3331, 0.5002, 0.0506], ["Ga", 0.4998, 0.8335, 0.0512], ["Ga", 0.5028, 0.3371, 0.0523], ["Ga", 0.6672, 0.6667, 0.0511], ["Ga", 0.8307, 0.0007, 0.0523], ["Ga", 0.6671, 0.1683, 0.0513], ["Ga", 0.8333, 0.5006, 0.0508], ["Ga", 0.9986, 0.8294, 0.052], ["Ga", 0.0001, 0.3323, 0.0509], ["N", 0.0, 0.5, 0.0646], ["N", 0.1667, 0.8333, 0.0646], ["N", 0.0, 0.0, 0.0646], ["N", 0.1667, 0.3333, 0.0646], ["N", 0.3333, 0.6667, 0.0646], ["N", 0.3333, 0.1667, 0.0646], ["N", 0.5, 0.5, 0.0646], ["N", 0.6667, 0.8333, 0.0646], ["N", 0.5, 0.0, 0.0646], ["N", 0.6667, 0.3333, 0.0646], ["N", 0.8333, 0.6667, 0.0646], ["N", 0.8333, 0.1667, 0.0646], ["Ga", 0.0, 0.5, 0.1036], ["Ga", 0.1667, 0.8333, 0.1036], ["Ga", 0.0, 0.0, 0.1036], ["Ga", 0.1667, 0.3333, 0.1036], ["Ga", 0.3333, 0.6667, 0.1036], ["Ga", 0.3333, 0.1667, 0.1036], ["Ga", 0.5, 0.5, 0.1036], ["Ga", 0.6667, 0.8333, 0.1036], ["Ga", 0.5, 0.0, 0.1036], ["Ga", 0.6667, 0.3333, 0.1036], ["Ga", 0.8333, 0.6667, 0.1036], ["Ga", 0.8333, 0.1667, 0.1036], ["N", 0.1667, 0.6667, 0.1164], ["N", 0.3333, 1.0, 0.1164], ["N", 0.1667, 0.1667, 0.1164], ["N", 0.3333, 0.5, 0.1164], ["N", 0.5, 0.8333, 0.1164], ["N", 0.5, 0.3333, 0.1164], ["N", 0.6667, 0.6667, 0.1164], ["N", 0.8333, 1.0, 0.1164], ["N", 0.6667, 0.1667, 0.1164], ["N", 0.8333, 0.5, 0.1164], ["N", 0.0, 0.8333, 0.1164], ["N", 1.0, 0.3333, 0.1164], ["Ga", 0.1667, 0.6667, 0.1554], ["Ga", 0.3333, 1.0, 0.1554], ["Ga", 0.1667, 0.1667, 0.1554], ["Ga", 0.3333, 0.5, 0.1554], ["Ga", 0.5, 0.8333, 0.1554], ["Ga", 0.5, 0.3333, 0.1554], ["Ga", 0.6667, 0.6667, 0.1554], ["Ga", 0.8333, 1.0, 0.1554], ["Ga", 0.6667, 0.1667, 0.1554], ["Ga", 0.8333, 0.5, 0.1554], ["Ga", 0.0, 0.8333, 0.1554], ["Ga", 1.0, 0.3333, 0.1554], ["N", 0.0, 0.5, 0.1682], ["N", 0.1667, 0.8333, 0.1682], ["N", 0.0, 0.0, 0.1682], ["N", 0.1667, 0.3333, 0.1682], ["N", 0.3333, 0.6667, 0.1682], ["N", 0.3333, 0.1667, 0.1682], ["N", 0.5, 0.5, 0.1682], ["N", 0.6667, 0.8333, 0.1682], ["N", 0.5, 0.0, 0.1682], ["N", 0.6667, 0.3333, 0.1682], ["N", 0.8333, 0.6667, 0.1682], ["N", 0.8333, 0.1667, 0.1682], ["Ga", 0.0, 0.5, 0.2072], ["Ga", 0.1667, 0.8333, 0.2072], ["Ga", 0.0, 0.0, 0.2072], ["Ga", 0.1667, 0.3333, 0.2072], ["Ga", 0.3333, 0.6667, 0.2072], ["Ga", 0.3333, 0.1667, 0.2072], ["Ga", 0.5, 0.5, 0.2072], ["Ga", 0.6667, 0.8333, 0.2072], ["Ga", 0.5, 0.0, 0.2072], ["Ga", 0.6667, 0.3333, 0.2072], ["Ga", 0.8333, 0.6667, 0.2072], ["Ga", 0.8333, 0.1667, 0.2072], ["N", 0.1667, 0.6667, 0.22], ["N", 0.3333, 1.0, 0.22], ["N", 0.1667, 0.1667, 0.22], ["N", 0.3333, 0.5, 0.22], ["N", 0.5, 0.8333, 0.22], ["N", 0.5, 0.3333, 0.22], ["N", 0.6667, 0.6667, 0.22], ["N", 0.8333, 1.0, 0.22], ["N", 0.6667, 0.1667, 0.22], ["N", 0.8333, 0.5, 0.22], ["N", 0.0, 0.8333, 0.22], ["N", 1.0, 0.3333, 0.22], ["H", 0.3333, 1.0, 0.2403], ["H", 0.1667, 0.1667, 0.2403], ["H", 0.3333, 0.5, 0.2403], ["H", 0.5, 0.8333, 0.2403], ["H", 0.6667, 0.6667, 0.2403], ["H", 0.6667, 0.1667, 0.2403], ["H", 0.8333, 0.5, 0.2403], ["H", 0.0, 0.8333, 0.2403], ["H", 1.0, 0.3333, 0.2403], ["O", 0.8508, 0.0207, 0.6476], ["Pr", 0.201, 0.8892, 0.6665], ["O", 0.986, 0.995, 0.5962], ["Pr", 0.955, 0.307, 0.75], ["N", 0.1681, 0.5092, 0.7409], ["N", 0.7424, 0.6072, 0.6693], ["Pr", 0.7276, 0.5321, 0.6232], ["Pr", 0.1676, 0.6687, 0.9413], ["N", 0.5917, 0.3537, 0.7117], ["Pr", 0.1549, 0.1366, 0.6268], ["Pr", 0.4604, 0.9007, 0.7794], ["N", 0.6365, 0.3452, 0.9616], ["Pr", 0.0252, 0.5117, 0.877], ["Pr", 0.5008, 0.2296, 0.8773], ["N", 0.5295, 0.5357, 0.9611], ["O", 0.3892, 0.5687, 0.6973], ["O", 0.8857, 0.4968, 0.7391], ["Pr", 0.8032, 0.3376, 0.9376], ["Pr", 0.3701, 0.8048, 0.8767], ["Pr", 0.1873, 0.5657, 0.8078], ["N", 0.8038, 0.7252, 0.5966], ["O", 0.7767, 0.3778, 0.8571], ["Pr", 0.8753, 0.854, 0.6754], ["Be", 0.389, 0.104, 0.7721], ["O", 0.9513, 0.5571, 0.9151], ["Pr", 0.7678, 0.602, 0.8515], ["O", 0.5553, 0.6579, 0.8511], ["N", 0.1525, 0.068, 0.6823], ["O", 0.0054, 0.5181, 0.5983], ["Pr", 0.3465, 0.4552, 0.9323], ["O", 0.732, 0.1368, 0.7269], ["Pr", 0.9068, 0.0333, 0.8091], ["O", 0.4884, 0.8246, 0.7376], ["Be", 0.892, 0.7143, 0.7953], ["O", 0.5054, 0.3973, 0.8429], ["O", 0.9682, 0.1037, 0.7644], ["O", 0.5579, 0.2018, 0.7738], ["O", 0.2196, 0.7721, 0.7865], ["N", 0.0331, 0.2223, 0.7069], ["O", 0.5117, 0.7466, 0.6434], ["O", 0.4571, 0.445, 0.7763], ["O", 0.8968, 0.3638, 0.6645], ["O", 0.8525, 0.7928, 0.8182], ["O", 0.0033, 0.4725, 0.9645], ["Pr", 0.4809, 0.8055, 0.6847], ["Pr", 0.5574, 0.928, 0.9393], ["Be", 0.6273, 0.7441, 0.878], ["O", 0.1636, 0.3176, 0.6582], ["Pr", 0.7544, 0.3047, 0.8129], ["O", 0.6056, 0.8663, 0.8884], ["Pr", 0.1548, 0.9104, 0.8364], ["O", 0.9678, 0.3715, 0.796], ["Be", 0.1873, 0.9061, 0.7777], ["N", 0.799, 0.657, 0.9588], ["O", 0.0669, 0.9909, 0.9214], ["O", 0.8188, 0.1439, 0.5966], ["O", 0.6834, 0.8367, 0.9626], ["N", 0.2873, 0.0496, 0.7974], ["O", 0.2403, 0.592, 0.9019], ["O", 0.1685, 0.3358, 0.5986], ["Pr", 0.1206, 0.0624, 0.7325], ["Pr", 0.6896, 0.905, 0.6129], ["O", 0.1534, 0.8537, 0.9625], ["O", 0.4053, 0.6712, 0.7894], ["Pr", 0.8262, 0.1432, 0.6833], ["O", 0.364, 0.6882, 0.961], ["N", 0.3035, 0.9946, 0.7468], ["O", 0.9833, 0.713, 0.8689], ["O", 0.7057, 0.8974, 0.6953], ["Be", 0.6697, 0.6909, 0.959], ["Pr", 0.5036, 0.4502, 0.6799], ["Pr", 0.3962, 0.5773, 0.7455], ["O", 0.6257, 0.1541, 0.9064], ["Pr", 0.3768, 0.5277, 0.6214], ["O", 0.0235, 0.8668, 0.6364], ["N", 0.4819, 0.4052, 0.6338], ["O", 0.2868, 0.4346, 0.8412], ["Pr", 0.7565, 0.1138, 0.8756], ["N", 0.1809, 0.2881, 0.9606], ["O", 0.452, 0.0039, 0.674], ["Be", 0.8858, 0.7788, 0.7513], ["O", 0.7995, 0.1408, 0.9612], ["O", 0.7222, 0.6974, 0.891], ["Pr", 0.3011, 0.0588, 0.9361], ["O", 0.5223, 0.9778, 0.5971], ["O", 0.6752, 0.8997, 0.787], ["Pr", 0.1673, 0.2474, 0.8741], ["N", 0.9701, 0.2448, 0.8965], ["Pr", 0.8432, 0.4998, 0.6927], ["Pr", 0.9677, 0.3304, 0.6202], ["Pr", 0.1148, 0.6983, 0.7407], ["O", 0.787, 0.5485, 0.8013], ["O", 0.9164, 0.8592, 0.7239], ["Pr", 0.5065, 0.1498, 0.6218], ["O", 0.7224, 0.6944, 0.7575], ["Pr", 0.1479, 0.4717, 0.6913], ["N", 0.5009, 0.6669, 0.584], ["O", 0.7704, 0.1187, 0.8298], ["Pr", 0.3232, 0.2688, 0.8107], ["O", 0.1922, 0.6749, 0.8457], ["N", 0.3521, 0.2672, 0.9036], ["Pr", 0.6084, 0.6721, 0.8006], ["N", 0.0075, 0.8096, 0.7722], ["O", 0.6791, 0.3286, 0.5982], ["N", 0.1147, 0.6838, 0.6916], ["O", 0.4649, 0.0206, 0.9652], ["N", 0.3166, 0.1117, 0.6004], ["N", 0.1131, 0.104, 0.8371], ["Be", 0.6536, 0.4955, 0.9579], ["Pr", 0.9854, 0.1347, 0.9373], ["Pr", 0.747, 0.9292, 0.7415], ["O", 0.3357, 0.8858, 0.9165], ["Be", 0.4429, 0.4986, 0.8487], ["O", 0.3652, 0.0065, 0.86], ["Pr", 0.6607, 0.4435, 0.7562], ["Be", 0.1226, 0.2016, 0.6823], ["Pr", 0.9159, 0.7533, 0.9164], ["Pr", 0.5088, 0.1165, 0.7183], ["Be", 0.9451, 0.8515, 0.6096]]}, "definitions": "The barrier for holes is the channel's valence edge less the insulator's, and that for electrons is the insulator's conduction edge less the channel's. By our own rule, the glass's valence edge passes over one filled level for every 20 anions, which in oxides usually puts it 0.2 to 0.7 eV under the highest, and with nitrogen can put it further. Its conduction edge passes over up to as many empty levels that are spread over fewer than ten atoms.", "run_times": ["r²SCAN and HSE06 on the channel's crystal in our DFT code (4 atoms): 11 s on 16 vCPUs (Intel Xeon).", "melt, quench and vibrations of the glass with PET-MAD, 6 runs (100 atoms): 1,668 to 1,767 s each on 4 vCPUs (AMD EPYC).", "r²SCAN relaxation of the glass in our DFT code, 6 runs (100 atoms): 410 to 947 s each on 16 vCPUs (AMD EPYC, Intel Xeon).", "levels of the glass in our DFT code, once with HSE06 and twice with dielectric-dependent PBE0, 6 runs (100 atoms): 228 to 587 s each on 16 vCPUs (AMD EPYC, Intel Xeon).", "melt and quench of the insulator on the channel with PET-MAD, 10 runs (287 atoms): 1,075 to 1,785 s each on 16 vCPUs (AMD EPYC).", "r²SCAN relaxation of the stack in our DFT code, 10 runs (377 atoms): 597 to 1,697 s each on 16 vCPUs (AMD EPYC, Intel Xeon)."]}